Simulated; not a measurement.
{"series": "dissociative adsorption, as the crystal changes (reaction: BH₃(g) → BH₂* + H*; face: (001)-2×1; cover of the other sites: none; site: the two atoms of one dimer)", "what_changes": "the crystal", "about": "These values are gathered from the members' own records, and the series may have further members that aren't given here. A pair of members is compared in the methods that have both. The methods disagree on it if two put it in opposite orders, each by more than any stated margin, and it's otherwise too close to tell if one is within that margin. Signs are counted likewise. A percentage is null where the mean size is within the margin. Agreement between methods doesn't show that they're right.", "quantities": [{"quantity": "the barrier from the lowest earlier minimum on the surface to the saddle, in eV", "methods_and_checks": ["Plane-wave PAW DFT on slabs in the DFT code, with no zero-point terms. A learned potential proposed the structures, r²SCAN+rVV10 converged them, and any other method is a single point on those. This sort of step missed our check against measurements. Against 3 measured activation energies of hydrides' and HCl's sticking on Si(001) and Ge(001), with zero-point terms added and the lowest of our mechanisms for each, r²SCAN+rVV10 was off by 0.33 eV on average (98% of their mean size), and too low in each. On the same structures the error was 0.26 eV (77%) in HSE06-D3(BJ), 0.21 eV (62%) in rev-vdW-DF2, 0.19 eV (57%) in RPBE. An apparent activation energy of sticking is only a rough measure of the saddle's energy from the gas. RPBE has no dispersion term, so can put a state that dispersion binds, as it does a large adsorbed molecule, far too high. The methods' agreement is therefore also counted without it."], "members": [{"member": "Ge, at the two atoms of one dimer (bare Ge and bare Ge)", "note": "Its own record lists a doubt. In its lowest product a fragment is also bonded to a further atom of the surface, and other members may have missed such a form.", "r²SCAN+rVV10": 0.13, "HSE06-D3(BJ)": 0.14, "rev-vdW-DF2": 0.18, "RPBE": 0.18}, {"member": "Si, at the two atoms of one dimer (bare Si and bare Si)", "note": "Its own record lists a doubt. In its lowest product a fragment is also bonded to a further atom of the surface, and other members may have missed such a form.", "r²SCAN+rVV10": 0.08, "HSE06-D3(BJ)": 0.08, "rev-vdW-DF2": 0.07, "RPBE": 0.08}, {"member": "Si₀.₂₅Ge₀.₇₅, at the two atoms of one dimer (bare Si and bare Si)", "note": "Its own record lists a doubt. In its lowest product a fragment is also bonded to a further atom of the surface, and other members may have missed such a form.", "r²SCAN+rVV10": 0.09, "HSE06-D3(BJ)": 0.1, "rev-vdW-DF2": 0.09, "RPBE": 0.09}, {"member": "Si₀.₅Ge₀.₅, at the two atoms of one dimer (bare Si and bare Si)", "note": "Its own record lists a doubt. In its lowest product a fragment is also bonded to a further atom of the surface, and other members may have missed such a form.", "r²SCAN+rVV10": 0.09, "HSE06-D3(BJ)": 0.1, "rev-vdW-DF2": 0.09, "RPBE": 0.1}, {"member": "Si₀.₇₅Ge₀.₂₅, at the two atoms of one dimer (bare Si and bare Si)", "note": "Its own record lists a doubt. In its lowest product a fragment is also bonded to a further atom of the surface, and other members may have missed such a form.", "r²SCAN+rVV10": 0.09, "HSE06-D3(BJ)": 0.1, "rev-vdW-DF2": 0.09, "RPBE": 0.09}], "agreement": {"margin": 0.03, "all methods but RPBE": {"on_each_member's_sign": {"agree": 5, "disagree": 0}, "on_each_pair's_order": {"agree": 4, "disagree": 0, "too_close_to_tell": 6}}, "all methods": {"on_each_member's_sign": {"agree": 5, "disagree": 0}, "on_each_pair's_order": {"agree": 4, "disagree": 0, "too_close_to_tell": 6}}, "HSE06-D3(BJ) against r²SCAN+rVV10": {"on_each_member's_sign": {"agree": 5, "disagree": 0}, "on_each_pair's_order": {"agree": 4, "disagree": 0, "too_close_to_tell": 6}, "mean_difference": 0.008, "mean_absolute_difference_as_percent_of_the_mean_size": 8.3, "mean_absolute_difference_in_changes_between_members_as_percent_of_their_mean_size": null}, "rev-vdW-DF2 against r²SCAN+rVV10": {"on_each_member's_sign": {"agree": 5, "disagree": 0}, "on_each_pair's_order": {"agree": 4, "disagree": 0, "too_close_to_tell": 6}, "mean_difference": 0.008, "mean_absolute_difference_as_percent_of_the_mean_size": 12.5, "mean_absolute_difference_in_changes_between_members_as_percent_of_their_mean_size": null}, "RPBE against r²SCAN+rVV10": {"on_each_member's_sign": {"agree": 5, "disagree": 0}, "on_each_pair's_order": {"agree": 4, "disagree": 0, "too_close_to_tell": 6}, "mean_difference": 0.012, "mean_absolute_difference_as_percent_of_the_mean_size": 12.5, "mean_absolute_difference_in_changes_between_members_as_percent_of_their_mean_size": null}}}, {"quantity": "the largest rise on the whole way from the reactants to the products, any desorption included, in eV", "methods_and_checks": ["Plane-wave PAW DFT on slabs in the DFT code, with no zero-point terms. A learned potential proposed the structures, r²SCAN+rVV10 converged them, and any other method is a single point on those. This sort of step missed our check against measurements. Against 3 measured activation energies of hydrides' and HCl's sticking on Si(001) and Ge(001), with zero-point terms added and the lowest of our mechanisms for each, r²SCAN+rVV10 was off by 0.33 eV on average (98% of their mean size), and too low in each. On the same structures the error was 0.26 eV (77%) in HSE06-D3(BJ), 0.21 eV (62%) in rev-vdW-DF2, 0.19 eV (57%) in RPBE. An apparent activation energy of sticking is only a rough measure of the saddle's energy from the gas. RPBE has no dispersion term, so can put a state that dispersion binds, as it does a large adsorbed molecule, far too high. The methods' agreement is therefore also counted without it."], "members": [{"member": "Ge, at the two atoms of one dimer (bare Ge and bare Ge)", "note": "Its own record lists a doubt. In its lowest product a fragment is also bonded to a further atom of the surface, and other members may have missed such a form.", "r²SCAN+rVV10": 0.13, "HSE06-D3(BJ)": 0.14, "rev-vdW-DF2": 0.18, "RPBE": 0.18}, {"member": "Si, at the two atoms of one dimer (bare Si and bare Si)", "note": "Its own record lists a doubt. In its lowest product a fragment is also bonded to a further atom of the surface, and other members may have missed such a form.", "r²SCAN+rVV10": 0.08, "HSE06-D3(BJ)": 0.08, "rev-vdW-DF2": 0.07, "RPBE": 0.08}, {"member": "Si₀.₂₅Ge₀.₇₅, at the two atoms of one dimer (bare Si and bare Si)", "note": "Its own record lists a doubt. In its lowest product a fragment is also bonded to a further atom of the surface, and other members may have missed such a form.", "r²SCAN+rVV10": 0.09, "HSE06-D3(BJ)": 0.1, "rev-vdW-DF2": 0.09, "RPBE": 0.09}, {"member": "Si₀.₅Ge₀.₅, at the two atoms of one dimer (bare Si and bare Si)", "note": "Its own record lists a doubt. In its lowest product a fragment is also bonded to a further atom of the surface, and other members may have missed such a form.", "r²SCAN+rVV10": 0.09, "HSE06-D3(BJ)": 0.1, "rev-vdW-DF2": 0.09, "RPBE": 0.1}, {"member": "Si₀.₇₅Ge₀.₂₅, at the two atoms of one dimer (bare Si and bare Si)", "note": "Its own record lists a doubt. In its lowest product a fragment is also bonded to a further atom of the surface, and other members may have missed such a form.", "r²SCAN+rVV10": 0.09, "HSE06-D3(BJ)": 0.1, "rev-vdW-DF2": 0.09, "RPBE": 0.09}], "agreement": {"margin": 0.03, "all methods but RPBE": {"on_each_member's_sign": {"agree": 5, "disagree": 0}, "on_each_pair's_order": {"agree": 4, "disagree": 0, "too_close_to_tell": 6}}, "all methods": {"on_each_member's_sign": {"agree": 5, "disagree": 0}, "on_each_pair's_order": {"agree": 4, "disagree": 0, "too_close_to_tell": 6}}, "HSE06-D3(BJ) against r²SCAN+rVV10": {"on_each_member's_sign": {"agree": 5, "disagree": 0}, "on_each_pair's_order": {"agree": 4, "disagree": 0, "too_close_to_tell": 6}, "mean_difference": 0.008, "mean_absolute_difference_as_percent_of_the_mean_size": 8.3, "mean_absolute_difference_in_changes_between_members_as_percent_of_their_mean_size": null}, "rev-vdW-DF2 against r²SCAN+rVV10": {"on_each_member's_sign": {"agree": 5, "disagree": 0}, "on_each_pair's_order": {"agree": 4, "disagree": 0, "too_close_to_tell": 6}, "mean_difference": 0.008, "mean_absolute_difference_as_percent_of_the_mean_size": 12.5, "mean_absolute_difference_in_changes_between_members_as_percent_of_their_mean_size": null}, "RPBE against r²SCAN+rVV10": {"on_each_member's_sign": {"agree": 5, "disagree": 0}, "on_each_pair's_order": {"agree": 4, "disagree": 0, "too_close_to_tell": 6}, "mean_difference": 0.012, "mean_absolute_difference_as_percent_of_the_mean_size": 12.5, "mean_absolute_difference_in_changes_between_members_as_percent_of_their_mean_size": null}}}, {"quantity": "the saddle's energy from the gas, in eV", "methods_and_checks": ["Plane-wave PAW DFT on slabs in the DFT code, with no zero-point terms. A learned potential proposed the structures, r²SCAN+rVV10 converged them, and any other method is a single point on those. This sort of step missed our check against measurements. Against 3 measured activation energies of hydrides' and HCl's sticking on Si(001) and Ge(001), with zero-point terms added and the lowest of our mechanisms for each, r²SCAN+rVV10 was off by 0.33 eV on average (98% of their mean size), and too low in each. On the same structures the error was 0.26 eV (77%) in HSE06-D3(BJ), 0.21 eV (62%) in rev-vdW-DF2, 0.19 eV (57%) in RPBE. An apparent activation energy of sticking is only a rough measure of the saddle's energy from the gas. RPBE has no dispersion term, so can put a state that dispersion binds, as it does a large adsorbed molecule, far too high. The methods' agreement is therefore also counted without it."], "members": [{"member": "Ge, at the two atoms of one dimer (bare Ge and bare Ge)", "note": "Its own record lists a doubt. In its lowest product a fragment is also bonded to a further atom of the surface, and other members may have missed such a form.", "r²SCAN+rVV10": -1.35, "HSE06-D3(BJ)": -1.31, "rev-vdW-DF2": -1.01, "RPBE": -0.69}, {"member": "Si, at the two atoms of one dimer (bare Si and bare Si)", "note": "Its own record lists a doubt. In its lowest product a fragment is also bonded to a further atom of the surface, and other members may have missed such a form.", "r²SCAN+rVV10": -2.11, "HSE06-D3(BJ)": -2.06, "rev-vdW-DF2": -1.88, "RPBE": -1.56}, {"member": "Si₀.₂₅Ge₀.₇₅, at the two atoms of one dimer (bare Si and bare Si)", "note": "Its own record lists a doubt. In its lowest product a fragment is also bonded to a further atom of the surface, and other members may have missed such a form.", "r²SCAN+rVV10": -2.08, "HSE06-D3(BJ)": -2.02, "rev-vdW-DF2": -1.8, "RPBE": -1.51}, {"member": "Si₀.₅Ge₀.₅, at the two atoms of one dimer (bare Si and bare Si)", "note": "Its own record lists a doubt. In its lowest product a fragment is also bonded to a further atom of the surface, and other members may have missed such a form.", "r²SCAN+rVV10": -2.07, "HSE06-D3(BJ)": -2.01, "rev-vdW-DF2": -1.8, "RPBE": -1.49}, {"member": "Si₀.₇₅Ge₀.₂₅, at the two atoms of one dimer (bare Si and bare Si)", "note": "Its own record lists a doubt. In its lowest product a fragment is also bonded to a further atom of the surface, and other members may have missed such a form.", "r²SCAN+rVV10": -2.09, "HSE06-D3(BJ)": -2.03, "rev-vdW-DF2": -1.85, "RPBE": -1.54}], "agreement": {"margin": 0.03, "all methods but RPBE": {"on_each_member's_sign": {"agree": 5, "disagree": 0}, "on_each_pair's_order": {"agree": 5, "disagree": 0, "too_close_to_tell": 5}}, "all methods": {"on_each_member's_sign": {"agree": 5, "disagree": 0}, "on_each_pair's_order": {"agree": 5, "disagree": 0, "too_close_to_tell": 5}}, "HSE06-D3(BJ) against r²SCAN+rVV10": {"on_each_member's_sign": {"agree": 5, "disagree": 0}, "on_each_pair's_order": {"agree": 5, "disagree": 0, "too_close_to_tell": 5}, "mean_difference": 0.054, "mean_absolute_difference_as_percent_of_the_mean_size": 2.8, "mean_absolute_difference_in_changes_between_members_as_percent_of_their_mean_size": 3.2}, "rev-vdW-DF2 against r²SCAN+rVV10": {"on_each_member's_sign": {"agree": 5, "disagree": 0}, "on_each_pair's_order": {"agree": 5, "disagree": 0, "too_close_to_tell": 5}, "mean_difference": 0.272, "mean_absolute_difference_as_percent_of_the_mean_size": 14.0, "mean_absolute_difference_in_changes_between_members_as_percent_of_their_mean_size": 16.9}, "RPBE against r²SCAN+rVV10": {"on_each_member's_sign": {"agree": 5, "disagree": 0}, "on_each_pair's_order": {"agree": 5, "disagree": 0, "too_close_to_tell": 5}, "mean_difference": 0.582, "mean_absolute_difference_as_percent_of_the_mean_size": 30.0, "mean_absolute_difference_in_changes_between_members_as_percent_of_their_mean_size": 16.2}}}, {"quantity": "the adsorption energy, in eV", "methods_and_checks": ["Plane-wave PAW DFT on slabs in the DFT code, with no zero-point terms. A learned potential proposed the structures, r²SCAN+rVV10 converged them, and any other method is a single point on those. This sort of step missed our check against measurements. Against 3 measured activation energies of hydrides' and HCl's sticking on Si(001) and Ge(001), with zero-point terms added and the lowest of our mechanisms for each, r²SCAN+rVV10 was off by 0.33 eV on average (98% of their mean size), and too low in each. On the same structures the error was 0.26 eV (77%) in HSE06-D3(BJ), 0.21 eV (62%) in rev-vdW-DF2, 0.19 eV (57%) in RPBE. An apparent activation energy of sticking is only a rough measure of the saddle's energy from the gas. RPBE has no dispersion term, so can put a state that dispersion binds, as it does a large adsorbed molecule, far too high. The methods' agreement is therefore also counted without it."], "members": [{"member": "Ge, at the two atoms of one dimer (bare Ge and bare Ge)", "note": "Its own record lists a doubt. In its lowest product a fragment is also bonded to a further atom of the surface, and other members may have missed such a form.", "r²SCAN+rVV10": -1.48, "HSE06-D3(BJ)": -1.45, "rev-vdW-DF2": -1.18, "RPBE": -0.88}, {"member": "Si, at the two atoms of one dimer (bare Si and bare Si)", "note": "Its own record lists a doubt. In its lowest product a fragment is also bonded to a further atom of the surface, and other members may have missed such a form.", "r²SCAN+rVV10": -2.19, "HSE06-D3(BJ)": -2.14, "rev-vdW-DF2": -1.95, "RPBE": -1.64}, {"member": "Si₀.₂₅Ge₀.₇₅, at the two atoms of one dimer (bare Si and bare Si)", "note": "Its own record lists a doubt. In its lowest product a fragment is also bonded to a further atom of the surface, and other members may have missed such a form.", "r²SCAN+rVV10": -2.17, "HSE06-D3(BJ)": -2.12, "rev-vdW-DF2": -1.89, "RPBE": -1.6}, {"member": "Si₀.₅Ge₀.₅, at the two atoms of one dimer (bare Si and bare Si)", "note": "Its own record lists a doubt. In its lowest product a fragment is also bonded to a further atom of the surface, and other members may have missed such a form.", "r²SCAN+rVV10": -2.16, "HSE06-D3(BJ)": -2.11, "rev-vdW-DF2": -1.89, "RPBE": -1.59}, {"member": "Si₀.₇₅Ge₀.₂₅, at the two atoms of one dimer (bare Si and bare Si)", "note": "Its own record lists a doubt. In its lowest product a fragment is also bonded to a further atom of the surface, and other members may have missed such a form.", "r²SCAN+rVV10": -2.18, "HSE06-D3(BJ)": -2.12, "rev-vdW-DF2": -1.94, "RPBE": -1.63}], "agreement": {"margin": 0.03, "all methods but RPBE": {"on_each_member's_sign": {"agree": 5, "disagree": 0}, "on_each_pair's_order": {"agree": 4, "disagree": 0, "too_close_to_tell": 6}}, "all methods": {"on_each_member's_sign": {"agree": 5, "disagree": 0}, "on_each_pair's_order": {"agree": 4, "disagree": 0, "too_close_to_tell": 6}}, "HSE06-D3(BJ) against r²SCAN+rVV10": {"on_each_member's_sign": {"agree": 5, "disagree": 0}, "on_each_pair's_order": {"agree": 4, "disagree": 0, "too_close_to_tell": 6}, "mean_difference": 0.048, "mean_absolute_difference_as_percent_of_the_mean_size": 2.4, "mean_absolute_difference_in_changes_between_members_as_percent_of_their_mean_size": 4.2}, "rev-vdW-DF2 against r²SCAN+rVV10": {"on_each_member's_sign": {"agree": 5, "disagree": 0}, "on_each_pair's_order": {"agree": 4, "disagree": 0, "too_close_to_tell": 6}, "mean_difference": 0.266, "mean_absolute_difference_as_percent_of_the_mean_size": 13.1, "mean_absolute_difference_in_changes_between_members_as_percent_of_their_mean_size": 11.1}, "RPBE against r²SCAN+rVV10": {"on_each_member's_sign": {"agree": 5, "disagree": 0}, "on_each_pair's_order": {"agree": 4, "disagree": 0, "too_close_to_tell": 6}, "mean_difference": 0.568, "mean_absolute_difference_as_percent_of_the_mean_size": 27.9, "mean_absolute_difference_in_changes_between_members_as_percent_of_their_mean_size": 8.3}}}, {"quantity": "the reaction energy, in eV", "methods_and_checks": ["Plane-wave PAW DFT on slabs in the DFT code, with no zero-point terms. A learned potential proposed the structures, r²SCAN+rVV10 converged them, and any other method is a single point on those. This sort of step missed our check against measurements. Against 3 measured activation energies of hydrides' and HCl's sticking on Si(001) and Ge(001), with zero-point terms added and the lowest of our mechanisms for each, r²SCAN+rVV10 was off by 0.33 eV on average (98% of their mean size), and too low in each. On the same structures the error was 0.26 eV (77%) in HSE06-D3(BJ), 0.21 eV (62%) in rev-vdW-DF2, 0.19 eV (57%) in RPBE. An apparent activation energy of sticking is only a rough measure of the saddle's energy from the gas. RPBE has no dispersion term, so can put a state that dispersion binds, as it does a large adsorbed molecule, far too high. The methods' agreement is therefore also counted without it."], "members": [{"member": "Ge, at the two atoms of one dimer (bare Ge and bare Ge)", "note": "Its own record lists a doubt. In its lowest product a fragment is also bonded to a further atom of the surface, and other members may have missed such a form.", "r²SCAN+rVV10": -1.68, "HSE06-D3(BJ)": -1.65, "rev-vdW-DF2": -1.35, "RPBE": -0.98}, {"member": "Si, at the two atoms of one dimer (bare Si and bare Si)", "note": "Its own record lists a doubt. In its lowest product a fragment is also bonded to a further atom of the surface, and other members may have missed such a form.", "r²SCAN+rVV10": -2.48, "HSE06-D3(BJ)": -2.36, "rev-vdW-DF2": -2.23, "RPBE": -1.83}, {"member": "Si₀.₂₅Ge₀.₇₅, at the two atoms of one dimer (bare Si and bare Si)", "note": "Its own record lists a doubt. In its lowest product a fragment is also bonded to a further atom of the surface, and other members may have missed such a form.", "r²SCAN+rVV10": -2.35, "HSE06-D3(BJ)": -2.26, "rev-vdW-DF2": -2.11, "RPBE": -1.75}, {"member": "Si₀.₅Ge₀.₅, at the two atoms of one dimer (bare Si and bare Si)", "note": "Its own record says why its value may be off, so it's left out here."}, {"member": "Si₀.₇₅Ge₀.₂₅, at the two atoms of one dimer (bare Si and bare Si)", "note": "Its own record lists a doubt. In its lowest product a fragment is also bonded to a further atom of the surface, and other members may have missed such a form.", "r²SCAN+rVV10": -2.41, "HSE06-D3(BJ)": -2.28, "rev-vdW-DF2": -2.15, "RPBE": -1.75}], "agreement": {"margin": 0.03, "all methods but RPBE": {"on_each_member's_sign": {"agree": 4, "disagree": 0}, "on_each_pair's_order": {"agree": 5, "disagree": 0, "too_close_to_tell": 1}}, "all methods": {"on_each_member's_sign": {"agree": 4, "disagree": 0}, "on_each_pair's_order": {"agree": 5, "disagree": 0, "too_close_to_tell": 1}}, "HSE06-D3(BJ) against r²SCAN+rVV10": {"on_each_member's_sign": {"agree": 4, "disagree": 0}, "on_each_pair's_order": {"agree": 5, "disagree": 0, "too_close_to_tell": 1}, "mean_difference": 0.0925, "mean_absolute_difference_as_percent_of_the_mean_size": 4.1, "mean_absolute_difference_in_changes_between_members_as_percent_of_their_mean_size": 13.4}, "rev-vdW-DF2 against r²SCAN+rVV10": {"on_each_member's_sign": {"agree": 4, "disagree": 0}, "on_each_pair's_order": {"agree": 6, "disagree": 0}, "mean_difference": 0.27, "mean_absolute_difference_as_percent_of_the_mean_size": 12.1, "mean_absolute_difference_in_changes_between_members_as_percent_of_their_mean_size": 11.4}, "RPBE against r²SCAN+rVV10": {"on_each_member's_sign": {"agree": 4, "disagree": 0}, "on_each_pair's_order": {"agree": 5, "disagree": 0, "too_close_to_tell": 1}, "mean_difference": 0.653, "mean_absolute_difference_as_percent_of_the_mean_size": 29.3, "mean_absolute_difference_in_changes_between_members_as_percent_of_their_mean_size": 12.6}}}]}